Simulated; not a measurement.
{"formula": "Rb3Mn2Br5Cl2", "space_group": "I4/mmm", "property": "electric field gradients and quadrupole couplings", "method": {"name": "r²SCAN+U+rVV10 (U = 1.7 eV on Mn)", "program": "dft", "known_error": "In our tests on 74 crystals, none a known magnet or with a U, 83 quadrupole couplings lay typically 10% from the measured ones, but small ones can be far off, and in four salts with nearly degenerate d orbitals Fe's Mössbauer splittings were mostly 1.6 to 3 times too large."}, "notes": ["The gradients are for atoms at rest. Vzz is the tensor's principal value of largest size. A coupling is the size of eQVzz/h, for the isotope's tabulated quadrupole moment Q (Stone, IAEA, INDC(NDS)-0833, 2021). A site's number counts its element's sites in the structure's order.", "The gradients are those of the magnetic state, whose order, uneven filling of the orbitals or slight distortion can give a site a gradient or an asymmetry that the structure's symmetry forbids. Where it makes a site's atoms differ, the largest is given. An NQR line leaves out the hyperfine field of that order, which would split it.", "The remaining notes are on the crystal's structure and ground state.", "In our tests on five chlorides and bromides, the gap in r²SCAN with a U was up to 1.5 eV too narrow.", "r²SCAN+U+rVV10 can choose the wrong magnetic order, or give one to a crystal that really has none."], "caution": "The crystal's structure or ground state is in some doubt; see the notes after the results.", "structure": {"cell": {"a": 5.329, "c": 26.548}, "sites": [["Rb", "2a", 0, 0, 0], ["Rb", "4e", 0, 0, 0.1835], ["Mn", "4e", 0, 0, 0.3968], ["Br", "2b", 0, 0, 0.5], ["Br", "8g", 0, 0.5, 0.0976], ["Cl", "4e", 0, 0, 0.3041]], "relaxed_in": "r²SCAN+U+rVV10 (U = 1.7 eV on Mn)", "starting_structure": "a calculated one from the Alexandria database"}, "values": {"sites": {"Rb1": {"Vzz_1e21_V_per_m2": 0.63, "asymmetry": 0.0, "isotope": "87Rb", "quadrupole_coupling_size_MHz": 2.03, "highest_NQR_line_MHz": 1.02}, "Rb2": {"Vzz_1e21_V_per_m2": -2.29, "asymmetry": 0.0, "isotope": "87Rb", "quadrupole_coupling_size_MHz": 7.4, "highest_NQR_line_MHz": 3.7}, "Mn": {"Vzz_1e21_V_per_m2": -1.74, "asymmetry": 0.0, "isotope": "55Mn", "quadrupole_coupling_size_MHz": 13.9, "highest_NQR_line_MHz": 4.16}, "Br1": {"Vzz_1e21_V_per_m2": 21.3, "asymmetry": 0.0, "isotope": "79Br", "quadrupole_coupling_size_MHz": 159, "highest_NQR_line_MHz": 79.5}, "Br2": {"Vzz_1e21_V_per_m2": 19.9, "asymmetry": 0.11, "isotope": "79Br", "quadrupole_coupling_size_MHz": 149, "highest_NQR_line_MHz": 74.5}, "Cl": {"Vzz_1e21_V_per_m2": 5.93, "asymmetry": 0.0, "Vzz_axis": "along c (towards a neighbouring Mn)", "isotope": "35Cl", "quadrupole_coupling_size_MHz": 11.7, "highest_NQR_line_MHz": 5.85}}}, "ground_state": {"method": "r²SCAN+U+rVV10", "program": "dft", "energy_above_hull_meV_per_atom": 36, "magnetic_order": "antiferromagnetic"}, "notes_on_the_results": {"notes": ["By Löwdin's projections, Cl's p orbital along the axis of Vzz holds 1.85 electrons, and the two across it 1.95 each on average. These counts move charge from anions to cations, so they compare only between sites with like neighbours, and to about 0.03 electron. In our tests an imbalance of under 0.2 electron followed the gradient poorly.", "The remaining notes are on the crystal's structure and ground state.", "In rougher runs, whose k-points may differ, another magnetic order lies only 1.6 meV per Mn above the one that is given, and has a gap in r²SCAN+U+rVV10 that is about 0.3 eV narrower."]}, "run_times": {"this_property": ["r²SCAN+U+rVV10 single point with electric field gradients (24 atoms, 75 k-points, spin-polarised): 49 s on 16 vCPUs (Intel Xeon).", "r²SCAN+U+rVV10 single point (24 atoms, 75 k-points, spin-polarised): 56 s on 16 vCPUs (Intel Xeon).", "Together these used 28 vCPU-minutes."]}}